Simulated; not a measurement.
{"formula": "CsLi2Sb", "space_group": "Pmmn", "property": "Bader charges", "method": {"name": "r²SCAN+rVV10, with Bader's analysis of the density", "program": "our DFT code", "known_error": "In our tests on over 100 crystals, our DFT code's and VASP's mean charges of an element differed by 0.01 e in the median, and by about 0.3 e at most, in perchlorates, where our DFT code's match a calculation with all the electrons."}, "notes": ["A Bader charge is not an oxidation state: in a salt it's usually smaller, and in an alloy it also counts how the atoms share the space.", "Our own script averages the atoms' charges, and gives any maximum of the density on a bond between two like atoms of a non-metal or metalloid to those atoms.", "The values leave out spin–orbit coupling.", "The remaining notes are on the crystal's structure and ground state.", "The gap in r²SCAN+rVV10 is typically 20 to 30% too narrow, by our tests."], "structure": {"origin_choice": 2, "cell": {"a": 4.794, "b": 7.475, "c": 6.993}, "sites": [["Cs", "2a", 0.25, 0.25, 0.1007], ["Li", "4e", 0.25, 0.0634, 0.5805], ["Sb", "2b", 0.25, 0.75, 0.3616]], "relaxed_in": "r²SCAN+rVV10", "starting_structure": "a calculated one, made by putting other elements into a structure from the Materials Project or the Crystallography Open Database and relaxing it with the learned potential PET-OMat"}, "values": {"mean_charges_e": {"Cs": 0.68, "Li": 0.85, "Sb": -2.39}, "mean_basin_volumes_Å3": {"Cs": 45.4, "Li": 4.4, "Sb": 71.1}}, "ground_state": {"method": "r²SCAN+rVV10", "program": "our DFT code", "energy_above_hull_meV_per_atom": 0, "magnetic_order": "none"}, "run_times": {"this_property": ["Our DFT code, r²SCAN+rVV10 single point with Bader charges (8 atoms, 160 k-points): 28 s on 4 vCPUs (Intel Xeon)."]}}